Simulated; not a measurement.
{"formula": "LiCrGe2O6", "space_group": "C2/c", "property": "phonon spectrum", "method": {"name": "harmonic phonons by finite displacements in r²SCAN+U", "program": "Our DFT code for the forces and phonopy 4.13 for the interpolation, with our own scripts for the force constants and sums", "known_error": "In our tests of r²SCAN, 11 of 136 crystals with a measured structure had an imaginary mode, and in 7 crystals whose lowest mode was at 20i to 73i cm⁻¹, VASP's lay within 9 cm⁻¹ of it."}, "notes": ["The force constants are from frozen waves at 6 distinct wavevectors, on a superlattice that is at least 10 Å across.", "The LO–TO splitting is from Born charges and ε∞ found by perturbation theory in our DFT code with PBEsol+U, on the crystal as relaxed in PBEsol+U, with a U of 2.8 eV on Cr, so the longitudinal modes and the highest frequency are less sure than the rest.", "The optical frequencies at Γ are without the shift of the longitudinal modes.", "The zone's boundary is listed only where a wave doubles the cell.", "The dispersion's lines are in the reciprocal axes of the conventional cell, and run from Γ up to the wave that doubles the primitive cell. A point with * is interpolated, which is least sure for the lowest branches, and can make a real mode imaginary. At ζ = 0 the longitudinal modes have their shift for that direction.", "A negative frequency is an imaginary one.", "Wavevectors q are in the reciprocal axes of the conventional cell.", "The remaining notes are on the crystal's structure and ground state.", "A real form can lie above another if it is made at high pressure or temperature. DFT can also misrank two forms, as r²SCAN puts rutile above anatase, and hcp Co above bcc.", "In our tests on oxides, the gap in r²SCAN with a U missed measured ones by 0.5 eV on average, and was about as often too wide as too narrow.", "r²SCAN+U can choose the wrong magnetic order, or give one to a crystal that really has none."], "caution": "Some of these results are doubtful; see the notes after them.", "structure": {"cell": {"a": 10.106, "b": 8.607, "c": 5.497, "beta": 111.09}, "sites": [["Li", "4e", 0, 0.2251, 0.25], ["Cr", "4e", 0, 0.5859, 0.25], ["Ge", "8f", 0.2092, 0.0953, 0.7497], ["O", "8f", 0.1039, 0.4094, 0.1415], ["O", "8f", 0.138, 0.0282, 0.4248], ["O", "8f", 0.1414, 0.2802, 0.7077]], "relaxed_in": "r²SCAN+U (U = 1 eV on Cr)", "starting_structure": "a calculated one from the Materials Project"}, "values": {"has_imaginary_modes": true, "most_imaginary_frequency_cm-1": -95, "most_imaginary_at": "q = (1, 0, 0)", "highest_frequency_cm-1": 951, "optical_frequencies_at_gamma_cm-1": [-52, -5, 93, 133, 138, 149, 161, 176, 185, 195, 207, 212, 213, 218, 220, 238, 254, 256, 258, 272, 284, 291, 292, 293, 302, 314, 334, 345, 350, 380, 383, 392, 415, 432, 446, 457, 462, 470, 478, 478, 506, 516, 532, 552, 558, 713, 729, 737, 766, 815, 820, 831, 854, 881, 900, 920, 927], "highest_longitudinal_frequency_at_gamma_cm-1": 949, "frequencies_at_zone_boundary_cm-1": {"q = (1, 0, 0)": [-95, 54, 84, 89, 94, 98, 106, 146, 156, 172, 174, 189, 192, 222, 223, 226, 234, 237, 246, 252, 256, 267, 283, 294, 296, 300, 309, 319, 322, 340, 342, 347, 350, 380, 384, 394, 422, 429, 453, 459, 479, 484, 485, 521, 522, 531, 569, 570, 728, 734, 756, 804, 815, 828, 833, 856, 887, 925, 932, 951], "q = (1/2, 1/2, 1/2)": [-57, 19, 63, 101, 102, 132, 138, 148, 163, 181, 201, 207, 209, 215, 216, 219, 224, 233, 240, 244, 254, 260, 267, 276, 277, 286, 295, 306, 330, 337, 338, 343, 369, 375, 393, 421, 425, 433, 450, 460, 480, 483, 506, 515, 528, 544, 561, 563, 724, 726, 757, 759, 828, 830, 856, 867, 910, 911, 916, 936], "q = (1/2, 1/2, 0)": [-34, 23, 64, 83, 87, 90, 127, 141, 149, 153, 154, 182, 191, 209, 211, 225, 230, 238, 244, 263, 266, 268, 282, 286, 290, 294, 297, 318, 323, 329, 337, 346, 369, 376, 402, 406, 436, 442, 453, 470, 478, 482, 482, 515, 516, 539, 558, 569, 728, 736, 752, 772, 814, 819, 835, 873, 900, 926, 931, 937], "q = (1, 0, 1/2)": [-30, -30, 99, 99, 129, 129, 155, 155, 168, 168, 187, 187, 211, 211, 218, 218, 229, 229, 254, 254, 256, 256, 266, 266, 284, 284, 314, 314, 328, 328, 347, 347, 382, 382, 401, 401, 423, 423, 457, 457, 477, 477, 495, 495, 536, 536, 569, 569, 732, 732, 760, 760, 829, 829, 864, 864, 918, 918, 925, 925], "q = (0, 0, 1/2)": [37, 37, 106, 106, 120, 120, 132, 132, 149, 149, 168, 168, 207, 207, 221, 221, 236, 236, 242, 242, 256, 256, 266, 266, 290, 290, 310, 310, 316, 316, 345, 345, 396, 396, 402, 402, 421, 421, 450, 450, 486, 486, 521, 521, 534, 534, 556, 556, 724, 724, 752, 752, 829, 829, 858, 858, 911, 911, 920, 920]}, "dispersion_cm-1": {"(ζ, 0, 0)": {"ζ = 0": [-5, 0, 0, 0, 69, 93, 133, 146, 149, 161, 176, 185, 195, 210, 212, 213, 219, 220, 238, 254, 258, 261, 272, 284, 291, 292, 302, 304, 316, 334, 345, 350, 380, 383, 409, 415, 432, 446, 458, 462, 470, 478, 493, 506, 529, 532, 552, 558, 729, 737, 766, 793, 820, 821, 831, 854, 900, 909, 920, 927], "ζ = 1/2*": [-64, 50, 58, 66, 87, 105, 123, 131, 147, 161, 173, 184, 207, 215, 219, 222, 232, 235, 239, 241, 248, 267, 283, 290, 293, 298, 300, 305, 325, 329, 346, 350, 363, 382, 403, 414, 418, 446, 451, 465, 475, 480, 485, 517, 523, 530, 560, 566, 728, 735, 761, 798, 816, 825, 830, 858, 889, 923, 930, 935], "ζ = 1": [-95, 54, 84, 89, 94, 98, 106, 146, 156, 172, 174, 189, 192, 222, 223, 226, 234, 237, 246, 252, 256, 267, 283, 294, 296, 300, 309, 319, 322, 340, 342, 347, 350, 380, 384, 394, 422, 429, 453, 459, 479, 484, 485, 521, 522, 531, 569, 570, 728, 734, 756, 804, 815, 828, 833, 856, 887, 925, 932, 951]}, "(0, ζ, 0)": {"ζ = 0": [-52, -5, 0, 0, 0, 93, 133, 138, 161, 161, 176, 185, 197, 207, 212, 213, 218, 220, 244, 254, 256, 258, 272, 284, 291, 293, 295, 302, 314, 345, 350, 367, 382, 383, 392, 415, 432, 457, 462, 466, 470, 478, 478, 516, 532, 542, 558, 566, 713, 730, 737, 766, 815, 820, 831, 881, 900, 920, 927, 949], "ζ = 1/2*": [-67, 47, 73, 80, 84, 101, 130, 142, 143, 151, 165, 168, 203, 205, 207, 217, 226, 244, 245, 262, 264, 275, 275, 279, 292, 300, 306, 309, 323, 334, 344, 352, 367, 380, 387, 411, 419, 441, 458, 470, 476, 479, 485, 512, 533, 534, 562, 573, 725, 729, 740, 782, 813, 819, 837, 883, 884, 927, 927, 950], "ζ = 1": [-95, 54, 84, 89, 94, 98, 106, 146, 156, 172, 174, 189, 192, 222, 223, 226, 234, 237, 246, 252, 256, 267, 283, 294, 296, 300, 309, 319, 322, 340, 342, 347, 350, 380, 384, 394, 422, 429, 453, 459, 479, 484, 485, 521, 522, 531, 569, 570, 728, 734, 756, 804, 815, 828, 833, 856, 887, 925, 932, 951]}, "(0, 0, ζ)": {"ζ = 0": [-5, 0, 0, 0, 93, 111, 133, 149, 161, 164, 176, 185, 195, 207, 212, 213, 220, 223, 238, 254, 258, 270, 272, 284, 291, 292, 295, 302, 315, 334, 345, 350, 380, 383, 405, 415, 432, 446, 462, 470, 475, 478, 506, 515, 532, 539, 552, 558, 720, 729, 737, 766, 820, 831, 854, 866, 900, 901, 920, 927], "ζ = 1/4*": [-44, 58, 63, 84, 115, 122, 138, 157, 157, 160, 167, 177, 193, 195, 216, 219, 226, 231, 235, 237, 244, 266, 270, 281, 291, 295, 300, 304, 318, 340, 342, 346, 384, 392, 409, 411, 417, 434, 458, 460, 482, 492, 501, 515, 533, 540, 555, 559, 721, 727, 742, 762, 824, 831, 855, 863, 898, 912, 921, 924], "ζ = 1/3*": [-51, 77, 82, 88, 115, 123, 142, 146, 153, 161, 174, 182, 183, 196, 216, 221, 226, 231, 240, 241, 245, 265, 268, 275, 290, 294, 303, 305, 317, 337, 340, 345, 388, 395, 405, 406, 421, 426, 453, 456, 484, 491, 505, 521, 531, 540, 556, 558, 722, 726, 745, 760, 827, 830, 856, 862, 901, 915, 920, 922], "ζ = 1/2": [37, 37, 106, 106, 120, 120, 132, 132, 149, 149, 168, 168, 207, 207, 221, 221, 236, 236, 242, 242, 256, 256, 266, 266, 290, 290, 310, 310, 316, 316, 345, 345, 396, 396, 402, 402, 421, 421, 450, 450, 486, 486, 521, 521, 534, 534, 556, 556, 724, 724, 752, 752, 829, 829, 858, 858, 911, 911, 920, 920]}}, "density_of_states": {"bin_width_cm-1": 50, "percent_of_modes": [1, 4, 6, 8, 11, 11, 9, 5, 6, 7, 6, 3, 0, 0, 4, 2, 4, 3, 6, 0], "percent_imaginary": 2.1}, "mean_frequency_cm-1": null, "zero_point_energy_meV_per_atom": null, "vibrational_entropy_J_per_K_mol_atoms": null, "isochoric_heat_capacity_J_per_K_mol_atoms": null}, "ground_state": {"method": "r²SCAN+U", "program": "our DFT code", "energy_above_hull_meV_per_atom": 43, "magnetic_order": "ferromagnetic", "kind_of_order_is_decided_in_this_method": false}, "notes_on_the_results": {"notes": ["There are imaginary modes at 5 of the 6 wavevectors that were calculated. The lowest calculated mode is 95i cm⁻¹ at the zone-boundary point q = (1, 0, 0). It has 66% of its kinetic energy on O, 20% on Li and 13% on Ge. Li moves furthest. So the crystal would distort at 0 K, unless zero-point motion prevents it. Heat can make such a structure stable, which harmonic phonons can't show.", "The sums over the modes don't count as values, since they need every mode to be real. With every imaginary mode, which is 2.1% of all, taken as a real one of the same size, the sums over the zone give a mean frequency of 406 cm⁻¹, a zero-point energy of 75.5 meV per atom, and at 298 K an entropy of 18.2 and a heat capacity of 18.0 J/(K·mol of atoms). The lowest gap in the spectrum runs from 573 to 713 cm⁻¹.", "The forces are those of its calculated ferromagnetic order at 0 K.", "The remaining notes are on the crystal's structure and ground state.", "Another structure of this formula, a measured one (COD 2016855) in space group P2_1/c, lies 14 meV per atom below the crystal.", "The magnetic order is undecided, since the lowest states are too close to rank with confidence.", "The gap depends on the order: in r²SCAN+U and on the same k-points, another state, with opposed spins and no net moment, has a gap that is 0.12 eV wider."]}, "run_times": {"this_property": ["Our DFT code, r²SCAN+U single point, 141 runs (spin-polarised): from 11 s (20 atoms, 96 k-points) to 75 s (40 atoms, 48 k-points) on 16 vCPUs, summing to 97 min.", "Our DFT code, PBEsol+U single point (20 atoms, 45 k-points, spin-polarised): 15 s on 4 vCPUs (AMD EPYC).", "Our DFT code, PBEsol+U single point (20 atoms, 175 k-points, spin-polarised): 14 s on 16 vCPUs (AMD EPYC).", "Our DFT code, PBEsol+U relaxation (20 atoms, 45 k-points, spin-polarised, 7 steps): 12 s on 16 vCPUs (AMD EPYC).", "Our DFT code, PBEsol+U single point with band energies, 3 runs (20 atoms, 175 k-points, spin-polarised): from 12 s (bands at 17 k-points) to 20 s (bands at 81 k-points) on 16 vCPUs (AMD EPYC), summing to 46 s.", "Our DFT code, PBEsol+U DFPT permittivity and Born charges with their ground state (20 atoms, 75 k-points, further k-points of its own for the field's response, spin-polarised): 59 s on 16 vCPUs (AMD EPYC).", "phonopy, phonon spectrum and thermal properties from given force constants (20 atoms): 7 s on 4 vCPUs (AMD EPYC).", "phonopy, phonon density of states from given force constants (20 atoms): 3 s on 4 vCPUs (AMD EPYC).", "phonopy, phonon dispersion from given force constants (20 atoms): 2 s on 4 vCPUs (AMD EPYC).", "Together these used 26 vCPU-hours."]}}